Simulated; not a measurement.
{"formula": "YMnSi", "space_group": "P4/nmm", "property": "phonon-limited electrical resistivity", "method": {"name": "An attempt at harmonic phonons and their coupling to each spin's electrons by linear response in PBEsol, without spin–orbit coupling, and then at the Boltzmann equation with the spins held as they came out, whose result our own script scales to the converged plasma energies", "program": "dft"}, "notes": ["Magnons and disorder of the spins are left out. They add to the resistivity and mix the two spins' currents, the more so the nearer the ordering temperature is, which isn't calculated here.", "These numbers are for spins that are held in order, which can itself make directions differ. If the real crystal orders only below 300 K, or not at all, then at 300 K its current isn't polarised, and any disordered moments may scatter more than the phonons do.", "It's in PBEsol since we don't run r²SCAN's linear response on magnets.", "The remaining notes are on the crystal's structure and ground state.", "r²SCAN can give a metal moments that are too large, or that the real one lacks, and can choose the wrong order.", "r²SCAN's large moments on Mn made several metals' volumes over 5% too large in our tests."], "caution": "Some of these results are doubtful; see the notes after them.", "values": {"resistivity_300K_microohm_cm": null}, "structure": {"origin_choice": 2, "cell": {"a": 4.025, "c": 7.154}, "sites": [["Y", "2c", 0.25, 0.25, 0.3459], ["Mn", "2a", 0.75, 0.25, 0], ["Si", "2c", 0.25, 0.25, 0.78]], "relaxed_in": "r²SCAN", "starting_structure": "a calculated one from the Materials Project"}, "ground_state": {"method": "r²SCAN", "program": "dft", "energy_above_hull_meV_per_atom": 0, "magnetic_order": "antiferromagnetic"}, "notes_on_the_results": {"notes": ["No value is given. PBEsol loses or turns 43% of its moments, so the response would be of another state than the ground state's. Either state may be the real one.", "The run's numbers follow all the same. They may be far off.", "The DFT code relaxed the crystal again in PBEsol, starting from the ground state's magnetic order, where its volume is 8.4% smaller, its cell's proportions change by 3% and its atoms move by up to 0.11 Å. The moments within its atoms' spheres are 43% below the ground state's. Linear response gave its harmonic phonons and their coupling to each spin's electrons, on a mesh that stands for a supercell 12 Å wide.", "With the spins held as they came out, the Boltzmann equation gives a perfect crystal 228 μΩ cm from phonons at 300 K, as the inverse of its mean conductivity. It is 218 in the plane of a and b, and 253 along c. The mean free path, weighted by the current, is 1.06 nm. That is so short that a real crystal's resistivity would begin to saturate.", "Carriers, in PBEsol: those of each spin have a plasma energy of 1.42 eV and 0.60 states per eV per atom, with λ = 0.75 and λ_tr = 0.82. λ_tr counts each collision by how much it turns the current.", "The two spins conduct alike along every direction, so the current isn't polarised.", "By Drude's formula, the resistivity is scaled from the plasma energies on the Fermi surface's mesh to the converged ones. On half as many points along each axis of that mesh, it differs by up to 9%. For a spin that carries much of the current, the density of states on the mesh for the Fermi surface is 3% below the converged one, so λ is probably about as much too low. The phonons' own mesh wasn't refined. At q = (0.5, 0, 0), q = (0.5, 0, 0.5), q = (0.5, 0.5, 0) and q = (0.5, 0.5, 0.5) in the reciprocal axes of the cell that is given, where a distortion would double the primitive cell, the phonons are merely interpolated, so an instability there could be missed."], "on_the_method": {"known_error": "It leaves out magnons and disorder of the spins, and in our tests it gave 0.24 to 0.79 times the measured resistivities of seven magnets that are ordered at 300 K, and Fe's current a polarisation of 21%, against 77% measured in a film (arXiv:2412.20531). Those runs had passed the checks that this one failed."}}, "run_times": {"this_property": ["PBEsol single point, 2 runs (6 atoms, spin-polarised): 6 s (72 k-points) and 14 s (810 k-points) on 4 vCPUs (AMD EPYC).", "PBEsol relaxation (6 atoms, 384 k-points, spin-polarised, 8 steps): 33 s on 4 vCPUs (AMD EPYC).", "PBEsol DFPT electron–phonon coupling with its ground state and Boltzmann resistivity (6 atoms, 486 k-points, 18-point q-mesh, 9,216-point fine k- and q-mesh, spin-polarised): 12 min on 60 vCPUs (Intel Xeon).", "Together these used 12 vCPU-hours."]}}